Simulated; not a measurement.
{"formula": "C18H16CoN14O2", "space_group": "P-1", "property": "relaxed structure and formation energy", "method": {"name": "r²SCAN+rVV10", "program": "dft", "known_error": "On molecular and organic crystals with hydrogen in our tests, none with a Hubbard U, it put 14 formation energies 0.1 eV per atom below their measured enthalpies, and made volumes 5% too small, on average. Its competing phases and elements may have used any of our builds. Put on one zero, their energies agreed within 0.13 meV per atom in nine of ten, but about one magnetic run in fifty ended in another state."}, "notes": ["The hull is built from a list of measured and predicted phases of these elements, in the same method. Most of those were relaxed by a learned potential and then loosely by DFT, which in a few left the potential's cell as it was.", "In our tests the cohesive energies of 22 transition metals missed by 0.4 eV per atom on average, and a compound carries its elements' errors in proportion.", "The formation energy leaves out zero-point energy, which matters with so much hydrogen.", "The cohesive energy is relative to free atoms, and not to free molecules.", "An organic compound can lie far above the hull and still keep, since its bonds change only over high barriers.", "The groups are judged by their atoms' distances, and leave out bonds to metals.", "A label such as C1 counts that element's sites, in the structure's order.", "The formation energy is relative to ferromagnetic fcc Co (lower in r²SCAN+rVV10 than its usual form), graphite, O₂ molecules, N₂ molecules and H₂ molecules.", "Our list of phases has no other structure of this formula, so none was compared.", "Without a U, the gap in r²SCAN+rVV10 of a compound with moments on an open d shell can be several times too narrow.", "r²SCAN+rVV10 can choose the wrong magnetic order, or give one to a crystal that really has none."], "caution": "Some of these results are doubtful; see the notes after them.", "values": {"formation_energy_eV_per_atom": -0.026, "energy_above_hull_meV_per_atom": 248, "cohesive_energy_eV_per_atom": 5.01, "band_gap_eV": 1.75, "gap_is_direct": false, "least_direct_gap_eV": 1.78, "density_g_per_cm3": 1.75, "volume_Å3_per_atom": 9.67, "magnetic_order": "ferromagnetic", "kind_of_order_is_decided_in_this_method": false, "net_moment_μB_per_formula_unit": 3.0, "covalent_groups_of_non_metals_per_formula_unit": {"C7H6N4": 2, "C2N3": 2, "H2O": 2}, "dimensions_of_bonding": 0, "is_polar": false, "nearest_neighbours_Å": {"O–H": 0.97, "C–H": 1.08, "C–N": 1.17, "Co–N": 2.05}, "neighbours": {"Co": "4 N (2 at 2.05 and 2 at 2.11 Å) and 2 O at 2.11 Å [CoN₄O₂ octahedron]", "C1 and C8": "1 H at 1.08 Å and 2 N at 1.31 to 1.36 Å (N–C–N 109 to 110°)", "C2, C4 and C5": "1 H at 1.08 Å and 2 C at 1.39 Å (C–C–C 117 to 119°)", "C3": "2 N at 1.33 and 1.42 Å and 1 C at 1.39 Å", "C6": "1 H at 1.08 Å, 1 N at 1.34 Å and 1 C at 1.39 Å (N–C–C 123°)", "C7 and C9": "2 N at 1.17 to 1.31 Å (175° apart)", "O": "2 H at 0.97 and 0.98 Å (109° apart) and 1 Co at 2.11 Å", "N1": "1 C at 1.31 Å, 1 N at 1.37 Å (C–N–N 108°) and 1 Co at 2.11 Å", "N2": "3 C (2 at 1.36 and 1 at 1.42 Å)", "N3": "1 C at 1.17 Å and 1 Co at 2.05 Å (C–N–Co 147°)", "N4 and N5": "2 C at 1.29 to 1.34 Å (117 to 121° apart)", "N6": "1 C at 1.31 Å and 1 N at 1.37 Å (C–N–N 107°)", "N7": "1 C at 1.17 Å", "H1, H2, H3, H5, H6 and H8": "1 C at 1.08 Å", "H4": "1 O at 0.97 Å, facing 1 N at 2.02 Å (O–H···N 163°)", "H7": "1 O at 0.98 Å, facing 1 N at 1.91 Å (O–H···N 167°)"}, "lowest_mixture_of_other_formulas": [{"formula": "C3H6N6", "space_group": "P2_1/c", "share_of_atoms": 0.637, "formation_energy_eV_per_atom": -0.23}, {"formula": "C", "share_of_atoms": 0.216}, {"formula": "NH4CH2O2N", "space_group": "Ibam", "share_of_atoms": 0.108, "formation_energy_eV_per_atom": -0.731, "structure_is_from": "the Materials Project"}, {"formula": "Co3O4", "space_group": "Fd-3m", "share_of_atoms": 0.034, "formation_energy_eV_per_atom": -1.409, "structure_is_from": "the Materials Project"}, {"formula": "Co", "share_of_atoms": 0.005}], "energy_above_that_mixture_meV_per_atom": 248}, "structure": {"cell": {"a": 5.679, "b": 7.476, "c": 11.624, "alpha": 90.5, "beta": 90.03, "gamma": 87.96}, "sites": [["Co", "1a", 0, 0, 0], ["C", "2i", 0.0116, 0.141, 0.7539], ["C", "2i", 0.0162, 0.6575, 0.664], ["C", "2i", 0.076, 0.2022, 0.5452], ["C", "2i", 0.1447, 0.7163, 0.4721], ["C", "2i", 0.1895, 0.6442, 0.5797], ["C", "2i", 0.1962, 0.2558, 0.3628], ["C", "2i", 0.2405, 0.6257, 0.9643], ["C", "2i", 0.339, 0.0343, 0.681], ["C", "2i", 0.4108, 0.4359, 0.8342], ["O", "2i", 0.2698, 0.1475, 0.0768], ["N", "2i", 0.1301, 0.058, 0.8353], ["N", "2i", 0.1366, 0.1286, 0.6541], ["N", "2i", 0.1975, 0.766, 1.0059], ["N", "2i", 0.2437, 0.1859, 0.4661], ["N", "2i", 0.2822, 0.4646, 0.9262], ["N", "2i", 0.3379, 0.9898, 0.7895], ["N", "2i", 0.4777, 0.6037, 0.247], ["H", "2i", 0.042, 0.6024, 0.749], ["H", "2i", 0.157, 0.7884, 0.2355], ["H", "2i", 0.2752, 0.7051, 0.4043], ["H", "2i", 0.3073, 0.2496, 0.0297], ["H", "2i", 0.3348, 0.2429, 0.2988], ["H", "2i", 0.3575, 0.577, 0.5979], ["H", "2i", 0.4161, 0.0981, 0.1111], ["H", "2i", 0.4744, 0.0016, 0.6182]], "relaxed_in": "r²SCAN+rVV10", "before_relaxation": {"source": "a measured one from the Crystallography Open Database", "space_group": "P-1", "cell": {"a": 5.868, "b": 7.661, "c": 11.716, "alpha": 89.79, "beta": 88.51, "gamma": 85.99}, "sites": [["Co", "1a", 0, 0, 0], ["C", "2i", 0.0091, 0.1404, 0.7526], ["C", "2i", 0.0149, 0.6621, 0.6633], ["C", "2i", 0.0738, 0.2043, 0.5444], ["C", "2i", 0.14, 0.7142, 0.4721], ["C", "2i", 0.1835, 0.6461, 0.5788], ["C", "2i", 0.1912, 0.2537, 0.3625], ["C", "2i", 0.2356, 0.6214, 0.963], ["C", "2i", 0.3311, 0.0383, 0.6791], ["C", "2i", 0.4109, 0.433, 0.8373], ["O", "2i", 0.2762, 0.131, 0.0683], ["N", "2i", 0.1221, 0.0564, 0.8326], ["N", "2i", 0.1331, 0.1319, 0.653], ["N", "2i", 0.1881, 0.7596, 0.9983], ["N", "2i", 0.2386, 0.1861, 0.4652], ["N", "2i", 0.2828, 0.4598, 0.9301], ["N", "2i", 0.3299, 0.9913, 0.7858], ["N", "2i", 0.4793, 0.6048, 0.2429], ["H", "2i", 0.0405, 0.6168, 0.7359], ["H", "2i", 0.1351, 0.8023, 0.2377], ["H", "2i", 0.2503, 0.7057, 0.4136], ["H", "2i", 0.2871, 0.2321, 0.0396], ["H", "2i", 0.3044, 0.2431, 0.3054], ["H", "2i", 0.3251, 0.5898, 0.5939], ["H", "2i", 0.4145, 0.0739, 0.1017], ["H", "2i", 0.4513, 0.0117, 0.6274]]}}, "measured": ["Measured at 300 K: a = 5.868 Å, b = 7.661 Å, c = 11.716 Å, α = 89.79°, β = 88.51° and γ = 85.99° (Acta Crystallographica E, 2006; COD 2209591). The relaxed volume is 6.1% smaller. In the measured cell, the relaxed fractional coordinates put every atom but H within 0.17 Å of its measured place, and every H within 0.22 Å. A measured place of H is often rough, above all where it was found with X-rays, which hardly see H and put it too near the atom that it is bonded to."], "notes_on_the_results": {"notes": ["DFT reaches this structure both by itself and after a learned potential has taken the relaxation's first steps. No distortion of lower symmetry was looked for, except any that an order of spins or orbitals brings, so the crystal may be unstable against one.", "Another state ties with parallel spins, which are shown by convention.", "The lowest orders that were compared lie within 1 meV per magnetic atom of each other, so in this method the crystal would order only below about 10 K, if at all, unless other pairs of spins couple more strongly.", "Its volume ends 6% smaller than in the measured structure from which it began. The calculation leaves out thermal and zero-point expansion.", "The strongest bonds, judged by their lengths, form separate CoC₁₈O₂N₁₄H₁₆ groups, and the shortest contact between those is N–H at 1.91 Å. Between atoms other than H it is O–N at 2.88 Å.", "The magnetic order is undecided, since the lowest states are too close to rank with confidence.", "The band gap is indirect, from Γ to the zone-boundary point k = (0.5, 0, −0.5). Both edges of the gap belong to the minority spin. The least direct gap within one spin lies at the zone-boundary point k = (0, 0, 0.5). Here k is in the reciprocal axes of the conventional cell."]}, "run_times": {"relaxation_and_ground_state": ["The learned potential PET-OMat, first guess at the structure, which DFT may not use (51 atoms): 38 s on 4 vCPUs (AMD EPYC).", "r²SCAN+rVV10 single point, 17 runs: from 7 s (51 atoms, 12 k-points, light settings) to 77 s (51 atoms, 96 k-points, spin-polarised) on 16 vCPUs (AMD EPYC), summing to 5.2 min.", "r²SCAN+rVV10 relaxation, 8 runs (spin-polarised): from 23 s (51 atoms, 20 k-points, 2 steps) to 65 s (102 atoms, 48 k-points, 2 steps) on 16 vCPUs (AMD EPYC), summing to 6.2 min.", "r²SCAN+rVV10 single point with band energies, 2 runs (51 atoms, 96 k-points, spin-polarised): 69 s (bands at 75 k-points) and 1.7 min (bands at 109 k-points) on 16 vCPUs (AMD EPYC).", "Together these used 3.8 vCPU-hours."]}}